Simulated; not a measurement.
{"formula": "ZnSnF6", "space_group": "R-3", "property": "point defect", "of": {"defect": "S on F's site"}, "method": {"name": "r²SCAN supercell at one k-point, searched from several starting structures in PBEsol, corrected for its size, and set against HSE06's band edges", "program": "VASP 6.6.1, with our DFT code for the band edges and the permittivity, and pydefect 0.10.1 for the correction", "known_error": "Twenty-four acceptors' levels were 0.26 eV from measured ones on average, and mostly too deep; formation energies were 0.5 eV off for Schottky and Frenkel pairs, nearly all in halides, and a like calculation of neutral oxygen vacancies was 0.8 eV off."}, "notes": ["Charges from +3 to −1 were calculated, in a supercell of 64 atoms whose images lie 10.3 Å apart. There, at one mean-value k-point, away from Γ, VASP relaxed 15 defect structures with PBEsol, and then, with r²SCAN, the best at each charge that the defect held. A relaxation stops, often at its first step in the second functional, once it is predicted to gain under 4 meV more in the first or 8 meV in the second, and that gain is counted. One that runs out of steps may have up to 50 meV left. The size correction (after Kumagai and Oba) uses a static permittivity of 5.7 to 6.4 by axis.", "Only the nearest neighbours are listed, so longer bonds may be left out.", "The remaining notes are on the crystal's structure and ground state.", "The gap of a halide in r²SCAN is typically 25 to 35% too narrow, by our tests."], "caution": "Some of these results are doubtful; see the notes after them.", "values": {"stable_charges": null, "transition_levels": null, "formation_energy_with_fermi_level_at_valence_band_top_eV": null, "formation_energy_with_fermi_level_in_mid_gap_eV": null}, "structure": {"cell": {"a": 5.137, "c": 13.936}, "sites": [["Zn", "3a", 0, 0, 0], ["Sn", "3b", 0, 0, 0.5], ["F", "18f", 0.0037, 0.373, 0.2488]], "relaxed_in": "r²SCAN", "starting_structure": "a calculated one from the Materials Project"}, "ground_state": {"method": "r²SCAN", "program": "our DFT code", "energy_above_hull_meV_per_atom": 0, "magnetic_order": "none"}, "notes_on_the_results": {"notes": ["The band edges are HSE06's, by our DFT code, 6.4 eV apart. Aligned by the mean electrostatic potential, HSE06's valence-band top lies 1.34 eV below r²SCAN's, and its conduction-band bottom 0.41 eV above r²SCAN's, whose gap is 4.61 eV with the supercell's settings. These values leave out spin–orbit coupling, which hardly changes the ground state's gap. Unless it is said below, a deep level stays put while those edges move, so its depth changes by that edge's shift.", "The defect's levels aren't settled, since at a charge of +3 the whole cell rearranged. Started from the same rearrangement, the perfect supercell gains nothing that matters in PBEsol, so the rearrangement is the defect's own, and reaches too far for this cell.", "The study goes on without counting those runs of the defect, so none of the numbers below is settled. As the Fermi level rises through the gap, the defect's charge goes from +3 to +2, then +1, then 0, then −1. (+3/+2) lies 1.34 eV above the valence-band top and 5.02 eV below the conduction-band bottom. (+2/+1) lies 1.88 eV above the valence-band top and 4.48 eV below the conduction-band bottom. (+1/0) lies 2.89 eV above the valence-band top and 3.46 eV below the conduction-band bottom. (0/−1) lies 4.57 eV above the valence-band top and 1.79 eV below the conduction-band bottom. A missing state could only deepen the acceptor level.", "At a charge of −1, it has 1 Zn at 2.22 Å and 1 Sn at 2.31 Å, where F had 1 Sn at 1.97 Å and 1 Zn at 2.02 Å, and lies 0.7 Å off the site. At a charge of 0, with one unpaired electron and 83% of the atoms' spin on one S, it has 1 Zn at 2.30 Å, 1 Sn at 2.38 Å and 2 F at 2.76 to 2.80 Å, where F had 1 Sn at 1.97 Å and 1 Zn at 2.02 Å, and lies 0.6 Å off the site. At a charge of +1, it has 1 F at 1.73 Å, where F had 1 Sn at 1.97 Å and 1 Zn at 2.02 Å (of which 1 Zn is now 2.38 Å away and 1 Sn is now 2.50 Å away), and lies 0.8 Å off the site, and one F atom has moved 0.9 Å towards the defect's site. At a charge of +2, with one unpaired electron and 69% of the atoms' spin on one S, it has 1 F at 1.65 Å, where F had 1 Sn at 1.97 Å and 1 Zn at 2.02 Å (of which 1 Zn is now 2.73 Å away and 1 Sn is now 2.61 Å away), and lies 0.8 Å off the site, and one F atom has moved 1.0 Å towards the defect's site. At a charge of +3, it has 2 F at 1.59 to 1.65 Å, where F had 1 Sn at 1.97 Å and 1 Zn at 2.02 Å (of which 1 Zn is now 3.10 Å away and 1 Sn is now 2.72 Å away), and lies 1.1 Å off the site, and one F atom has moved 1.1 Å towards the defect's site.", "Formation energy, not settled: 1.91 eV with the Fermi level in mid-gap (−4.20 eV at the valence-band top and 0.12 eV at the conduction-band bottom), under the conditions of growth that favour the defect most, with chemical potentials, counted from the elements at 0 K, of 0.00 eV for S and −3.01 eV for F, in equilibrium with elemental S, solid SnS₂ from the Materials Project and solid ZnS from the Materials Project. Where the energy is below zero, the defect would form until it had moved the Fermi level.", "At a charge of −1 the defect can capture a hole from the valence-band top, which frees 4.57 eV. Its luminescence isn't settled, since its levels aren't, so these numbers are only for information. The atoms then move, by 3.0 amu^½ Å in mass-weighted distance, and give 1.26 eV to phonons, so the emission peaks at 3.31 eV. Of that relaxation, 0.56 eV is the correction for the cell's size, mostly for the ions' polarisation beyond it. The motion and its forces are only those within the cell. By the forces that set off that motion, the phonons' mean energy is 41 meV, and so the Huang–Rhys factor is 31. That makes the band 0.53 eV wide at half its height in the cold, and 0.66 eV at 300 K. The two states' parabolas cross 2.2 eV up, which is the classical barrier to capture without light. Any error in HSE06's gap passes into these energies.", "At a charge of +3 at least one starting structure didn't settle, or rearranged the whole cell, and is left out.", "These further numbers aren't settled. Another state at a charge of +3 isn't counted, since the whole cell rearranged. If it is counted, then by r²SCAN's own states, at +3, +2, +1, 0 and −1, (+3/+1) lies 2.59 eV above the valence-band top."]}, "run_times": {"this_property": ["Our DFT code, r²SCAN single point (8 atoms, 98 k-points): 6 s on 4 vCPUs (AMD EPYC).", "Our DFT code, HSE06 single point (8 atoms, 4×4×4 k-mesh): 11 s on 16 vCPUs (AMD EPYC).", "Our DFT code, r²SCAN single point with band energies (8 atoms, 6×6×6 k-mesh, bands at 4 k-points): 7 s on 4 vCPUs (AMD EPYC).", "Our DFT code, r²SCAN DFPT Γ-point phonons, permittivity and Born charges with their ground state (8 atoms, 98 k-points, further k-points of its own for the field's response): 11 s on 16 vCPUs (AMD EPYC).", "pydefect, finite-size charge corrections, 18 runs: 2 to 3 s each on 4 vCPUs (Intel Xeon), summing to 39 s.", "Its runs, timed or not, include those on the perfect crystal, and any on an element, but not those behind its hull of competing phases."]}}